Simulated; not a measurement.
{"property": "capture of carriers at a defect's level", "host": "α-quartz SiO₂", "formula": "SiO2", "space_group": "P3_221", "defect": "Ga on a site of Si next to an interstitial Na", "symbol": "Ga_Si–Na_i", "level": "(-1/-2)", "series": ["Capture at the levels of Ga_Si–Na_i in α-quartz SiO₂", "Capture at the (-1/-2) level of Ga_Si in α-quartz SiO₂, alone and with a neighbouring defect", "Capture at the (-1/-2) level of Na_i in α-quartz SiO₂, alone and with a neighbouring defect"], "method": "Every value is calculated by DFT, and not measured, in our plane-wave PAW DFT code. Each is under its method's name: the screened hybrid HSE06; DD-r²SCAN, which is r²SCAN with a share of 1/ε∞ = 0.417 of unscreened exact exchange; the middle-range hybrid HISS; or plain r²SCAN, whose gap is too narrow. The cell has 144 sites, on r²SCAN's lattice, with one mean-value k-point and smooth cutoffs centred on 510 eV (HSE06 and HISS) and 540 eV (DD-r²SCAN and r²SCAN). Each charge's start came from a search of many sites, shapes and spins in r²SCAN and HSE06, on an earlier build. HSE06 relaxed those starts. To find two states that a downhill path joins, one charge's structure is then given the other charge and relaxed. Each method relaxed both states at those spins, and followed each along the line through the minima, with closed shells kept unpolarised. Lower electronic states were searched for at both minima's structures, and not at the other points. The points take a looser SCF tolerance than the default, which moved a test's energy by under 0.2 meV. Where the carrier leaves its orbital on the defect, the difference of the two curves is extended as a straight line. Levels have Kumagai and Oba's correction (Phys. Rev. B 89, 195205), and count from that method's own band edges. The ions beyond the cell are added, as a second vibration that a point charge displaces, to the relaxation energies, Huang–Rhys factors, light, barriers and cross-sections. Cross-sections follow Alkauskas, Yan and Van de Walle (Phys. Rev. B 90, 075202), on each method's anharmonic curves. All take HSE06's electron–phonon coupling with the bands within 26 meV of the edge, uncorrected for the cell's charge, and a point charge's Sommerfeld factor at HSE06's harmonic mean mass. That analysis is by our own code. There is no spin–orbit coupling, dispersion term, vibrational entropy or narrowing of the gap by vibrations.", "lab_check": {"result": "This kind missed most of the marks that were set before it was compared with measurements. Only its levels passed. The figures are HSE06's, mostly for Si, Ge and GaN, and no gate oxide or silicon nitride was checked.", "levels": "Passed in HSE06 and DD-r²SCAN, and missed in the other two. 55 of 57 were found, and missed by 0.13 eV on average (10% of the gap), and by up to 0.67. DD-r²SCAN's missed by 0.13, HISS's by 0.18 and r²SCAN's by 0.28. Differences within a host missed by 0.14 eV, which is 90% of their mean size, though those over 0.2 eV had the right sign in 93% of pairs. The only three in oxides (Ga₂O₃ and ZnO) were all about 0.4 eV too shallow (34 to 71% of their depth). HSE06's gaps of GaN and AlN are 8% too narrow, and the other hybrids' 5 to 16% too wide. Oxides' gaps may be further off.", "relaxation_energies": "Missed. 20 were too large by 0.17 eV on average (53% of the measured mean), as an offset and not a factor, and the other hybrids' were larger still. In GaN about 0.07 eV of that comes from how the measured ones are defined. Changes within a host were good to 28%, and those over 0.1 eV had the right sign in 96% of pairs. Ten phonon energies were 37% too low, largely as they leave out the ions beyond the cell.", "light": "Missed. All 16 energies were too low, by 0.45 eV on average (17%; DD-r²SCAN's missed by 12% and HISS's by 11%) and by up to 1.3 in ZnO, though changes over 0.2 eV within a host all had the right sign. Ten widths in GaN were within 11% on average, but their order was unreliable.", "cross_sections": "Missed badly. 30 of 44 got a value. The 16 that release under three times their relaxation energy were off by a median factor of 10, and by up to 10⁵. The other 14 were off by a median factor of about 6,000, and by up to 10¹⁰ or more, nearly all too low, as were all 7 at attractive centres.", "barriers": "Missed. The cross-sections' own had a value for only 11, which missed by 0.02 eV on average, or as much as their size. Of the 16 classical barriers on the curves, 8 were under 0.1 eV, and the rest were 0.12 to 2.3 eV. So a high barrier or a small cross-section here doesn't show that the real capture is slow."}, "known_error": "A random sample, of 69 levels of 25 defects, was repeated in HSE06 in a cell about twice as large, at one k-point. In gaps over 2 eV the levels moved by 0.3% of the gap on average, the relaxation energies by 1.5% of their mean and the barriers by 5% of theirs. In narrower gaps those were 1.3%, 7% and 27%, the last mostly in a few cases. Cross-sections typically moved under twofold, but at worst by over 10⁵ (in Ge). By the later, fuller set of those repeats, about one in nine distances between the minima, and one in seven Huang–Rhys factors, moved by 10% or more. Searching 26 crossings in all coordinates changed their barriers by about 20% of their mean, and lowered 5 by over 0.1 eV. In a small cell, VASP's HSE06 repeated 172 sums of the two relaxation energies to 0.3% of their mean in the wider gaps, and to 0.5% in the narrower. In one more it ended in another electronic state, and was 55% higher. A barrier that rests on an extended curve is rough. Searching 61 defects again, with three times the random moves, found a lower state at 7 of their 183 stable charges (4%).", "definitions": "Q is the mass-weighted distance along the straight line from the higher charge's minimum (x = 0) to the lower's (x = 1). A charge's relaxation energy is its energy at the other's structure above its own minimum. Its phonon energy is from the cell's curvature along Q about that minimum, and its Huang–Rhys factor counts the phonons in its relaxation. A barrier on the curves is the least classical energy at which the two states meet, with the carrier at its band's edge. Tunnelling or a crossing off the line can make a real activation energy far lower, and a repulsive centre's field adds to it. Marcus's is (released − λ)²/4λ, for the mean relaxation energy λ, where the two are within twofold. A capture is inverted if it releases more than the final charge's relaxation energy. Light's energies are vertical ones, between the level and that band's edge. They're given where they lie in the gap and both charges keep the carrier on the defect, and don't show that it glows. A width is at half height, for a Gaussian. It takes one vibration along the line for all those in the cell, and so is narrower than they would give wherever soft and stiff ones both take part. A cross-section is for direct capture by many phonons alone, into one final structure, and is the coefficient over √(3kT/m), with the density-of-states mass. It leaves out capture through excited or hydrogen-like states, other vibrations, Auger capture and light, so a real one can be far larger. The carrier is taken to be in its band, though many oxides trap holes by themselves. A host's atom between the sites, with an empty site beside it, has sometimes just swung aside by about 1 Å, with its bonds whole. A small v is a vacancy.", "notes_with_values_in_HSE06_unless_they_name_another_method": ["Some of these results are doubtful; see the notes after them."], "band_gap_eV": {"HSE06": 7.82, "DD-r²SCAN": 10.58, "HISS": 8.97, "r²SCAN": 6.61}, "level_above_valence_band_eV": {"HSE06": 4.31, "DD-r²SCAN": 6.22, "HISS": 5.01, "r²SCAN": 3.5}, "distance_between_the_minima_u½Å": {"HSE06": 8.72, "DD-r²SCAN": 9.36, "HISS": 9.03, "r²SCAN": 8.48}, "longest_move_of_an_atom_Å": {"HSE06": 0.94, "DD-r²SCAN": 1.01, "HISS": 0.97, "r²SCAN": 0.92}, "part_of_each_relaxation_energy_from_ions_beyond_the_cell_eV": 0.33, "states": [{"charge": -1, "net_spin_μB": 1, "structure_in_HSE06": "One O lies between the sites, with 1 Si at 1.65 Å. One Ga lies 0.59 Å from a 4-fold site of Si, with 3 O at 1.82 to 1.89 Å and 1 Si at 2.40 Å. One Na lies between the sites, with 6 O at 2.16 to 2.60 Å and 1 Si at 2.77 Å. One O lies between the sites, with 2 Si at 1.59 to 1.74 Å and 1 Na at 2.30 Å. A 2-fold site of O is empty, 1.07 Å from the Ga and 3.83 Å from the Na. A 2-fold site of O is empty, 1.16 Å from the O, 5.67 Å from the Ga and 3.13 Å from the Na. The two empty sites are 6.71 Å apart.", "relaxation_energy_eV": {"HSE06": 2.15, "DD-r²SCAN": 2.79, "HISS": 2.6, "r²SCAN": 1.68}, "phonon_energy_meV": {"HSE06": 21, "DD-r²SCAN": 21, "HISS": 21, "r²SCAN": 21}, "Huang_Rhys_factor": {"HSE06": 91.0, "DD-r²SCAN": 120.0, "HISS": 110.0, "r²SCAN": 68.0}}, {"charge": -2, "net_spin_μB": 0, "structure_in_HSE06": "One O lies between the sites, with 2 Si at 1.65 to 1.72 Å. One Ga lies 0.51 Å from a 4-fold site of Si, with 3 O at 1.83 to 1.88 Å and 1 Si at 2.41 Å. One Na lies between the sites, with 7 O at 2.21 to 2.81 Å. A 2-fold site of O is empty, 1.13 Å from the Ga and 3.99 Å from the Na.", "relaxation_energy_eV": {"HSE06": 2.66, "DD-r²SCAN": 2.7, "HISS": 2.7, "r²SCAN": 2.56}, "phonon_energy_meV": {"HSE06": 38, "DD-r²SCAN": 36, "HISS": 37, "r²SCAN": 39}, "Huang_Rhys_factor": {"HSE06": 64.0, "DD-r²SCAN": 68.0, "HISS": 66.0, "r²SCAN": 60.0}}], "electron_capture": {"reaction": "Ga_Si–Na_i(-1) + e⁻ → Ga_Si–Na_i(-2)", "centre": "repulsive", "energy_released_eV": {"HSE06": 3.51, "DD-r²SCAN": 4.36, "HISS": 3.96, "r²SCAN": 3.11}, "barrier_on_the_curves_eV": {"HSE06": "not found, as the level stops moving", "DD-r²SCAN": "not found, as the level stops moving", "HISS": "not found, as the level stops moving"}, "Marcus's_barrier_eV": {"HSE06": 0.13, "DD-r²SCAN": 0.24, "HISS": 0.16, "r²SCAN": 0.11}, "emitted_light_eV": {"HSE06": 0.85, "DD-r²SCAN": 1.66, "HISS": 1.26, "r²SCAN": 0.55}, "its_width_at_0_K_eV": {"HSE06": 0.5, "DD-r²SCAN": 0.5, "HISS": 0.5}, "absorbed_light_that_frees_the_carrier_eV": {"HSE06": 5.66, "DD-r²SCAN": 7.15, "HISS": 6.56, "r²SCAN": 4.79}, "doubts_on_the_cross_section": "The coupling along the line is very weak, as it is where symmetry forbids it, so other vibrations, or a band just past the edge, may carry the capture. In r²SCAN the curves cross close to the minimum at which the coupling was taken, where a coupling that is linear in the move vanishes, so the cross-section may be off tenfold or more, mostly by being too small. A point charge overstates the repulsion of so heavy or weakly screened a carrier.", "direct_multiphonon_cross_section_at_300_K_cm²": {"r²SCAN": 1.9e-23}, "in_HSE06": {"coupling_eV_per_u½Å": 0.0038, "coupling_taken_at": "Ga_Si–Na_i(-1)", "Sommerfeld_factor_at_300_K": 3.5e-05}}, "hole_capture": {"reaction": "Ga_Si–Na_i(-2) + h⁺ → Ga_Si–Na_i(-1)", "centre": "attractive", "energy_released_eV": {"HSE06": 4.31, "DD-r²SCAN": 6.22, "HISS": 5.01, "r²SCAN": 3.5}, "barrier_rests_on_an_extended_curve_in": "HISS", "barrier_on_the_curves_eV": {"HSE06": "not found, as the level stops moving", "DD-r²SCAN": "not found, as too few points count", "HISS": "1.6 to 2.4, by where the extension begins", "r²SCAN": "not found, as the level stops moving"}, "Marcus's_barrier_eV": {"HSE06": 0.38, "DD-r²SCAN": 1.1, "HISS": 0.53, "r²SCAN": 0.22}, "emitted_light_eV": {"HSE06": 2.16, "DD-r²SCAN": 3.43, "HISS": 2.41, "r²SCAN": 1.82}, "its_width_at_0_K_eV": {"DD-r²SCAN": 0.57, "r²SCAN": 0.49}, "absorbed_light_that_frees_the_carrier_eV": {"HSE06": 6.97, "DD-r²SCAN": 8.92, "HISS": 7.71, "r²SCAN": 6.06}, "no_cross_section": "The curves give none."}, "agreement_between_methods": {"the_level_lies": {"in the gap's upper half": "HSE06, DD-r²SCAN, HISS and r²SCAN"}, "the_electron's_capture_is": {"inverted": "HSE06, DD-r²SCAN, HISS and r²SCAN"}, "the_hole's_capture_is": {"inverted": "HSE06, DD-r²SCAN, HISS and r²SCAN"}, "range_of_λ_among_the_hybrids_as_percent_of_its_mean": 13}, "atoms_in_HSE06": {"orbital_that_takes_the_carrier": "By Löwdin's projections at x = 0.5 and one k-point, which can make like atoms differ, it has 77% on O2 (mostly p) and 12% on O1 (mostly p), and 1% on the half of the atoms that is furthest from the defect.", "bonds_and_near_distances_that_change_most_Å_from_-1_to_-2": ["O2–Si4 2.842 → 1.724", "O11–Na1 3.083 → 2.811", "O6–Si1 1.692 → 1.937", "O12–Si4 1.623 → 1.801", "O8–Na1 2.596 → 2.702", "O4–Na1 2.251 → 2.319"], "columns": "atom | place at x = 0, in Å from the defect's middle | move to x = 1, in Å | moments at x = 0 and 1, in μB | Bader charges likewise", "nearest_atoms": ["Ga1 | 2.86 0.97 0.86 | -0.04 -0.03 -0.05 | 0.00 0.00 | 1.51 1.52", "Na1 | 0.64 -0.58 -0.16 | -0.10 -0.12 -0.04 | 0.00 0.00 | 0.88 0.88", "O1 | -1.59 -0.06 -0.17 | -0.19 -0.30 0.19 | 0.12 0.00 | -1.59 -1.68", "O2 | -3.33 -0.92 -1.15 | 0.02 0.66 -0.67 | 0.80 0.00 | -0.94 -1.67", "Si1 | -1.78 -1.48 -1.16 | -0.28 0.24 -0.23 | 0.02 0.00 | 3.35 3.35", "Si2 | 4.72 0.59 2.33 | -0.03 0.01 -0.04 | 0.00 0.00 | 2.43 2.42", "Si3 | -2.33 0.96 0.80 | -0.06 -0.09 0.02 | 0.01 0.00 | 3.34 3.34", "O3 | 2.18 2.39 -0.06 | -0.06 -0.01 -0.03 | 0.00 0.00 | -1.55 -1.55", "O4 | 1.31 0.39 1.75 | -0.02 -0.04 -0.04 | 0.00 0.00 | -1.58 -1.58", "O5 | 2.76 -0.31 -0.51 | -0.07 -0.01 -0.05 | 0.00 0.00 | -1.58 -1.57", "O6 | -0.77 -2.28 -0.06 | -0.05 -0.13 -0.41 | 0.00 0.00 | -1.67 -1.65", "O7 | -2.30 -2.90 -1.86 | -0.45 0.24 -0.04 | 0.03 0.00 | -1.66 -1.67", "O8 | 0.25 1.46 -1.72 | -0.11 0.04 -0.01 | 0.00 0.00 | -1.68 -1.68", "Si4 | -5.00 0.49 -2.96 | 0.38 -0.19 0.17 | 0.00 0.00 | 3.35 3.36", "O9 | -3.62 0.26 -3.74 | -0.03 0.10 -0.38 | 0.00 0.00 | -1.68 -1.68", "O10 | -4.85 1.54 -1.75 | -0.02 0.08 -0.04 | 0.00 0.00 | -1.67 -1.67", "O11 | 1.29 -3.27 1.19 | -0.04 0.15 -0.16 | 0.00 0.00 | -1.68 -1.68", "O12 | -6.01 1.15 -4.05 | 0.10 -0.18 0.20 | 0.00 0.00 | -1.67 -1.65"]}, "curves_in_HSE06": {"columns": "x | Q in u½Å | the cell's energy in eV above its own minimum, of Ga_Si–Na_i(-1) | of Ga_Si–Na_i(-2). Brackets mark a point that the curve leaves out, as one charge's electrons are changing their state there or before it, and a dash one that wasn't obtained.", "points": ["-0.68 | -5.91 | 2.615 | 5.463", "-0.52 | -4.51 | 1.420 | 4.220", "-0.36 | -3.12 | 0.629 | 3.352", "-0.21 | -1.80 | 0.191 | 2.795", "0.00 | 0.00 | 0.000 | 2.327", "0.12 | 1.09 | 0.054 | 2.117", "0.25 | 2.18 | 0.195 | 1.900", "0.38 | 3.27 | 0.390 | 1.635", "0.50 | 4.36 | 0.618 | 1.302", "0.62 | 5.45 | 0.868 | 0.910", "0.75 | 6.54 | 1.149 | 0.502", "0.88 | 7.63 | 1.476 | 0.155", "1.00 | 8.72 | (1.817) | 0.000", "1.13 | 9.82 | (2.221) | 0.239", "1.19 | 10.41 | (2.623) | 0.633", "1.27 | 11.11 | – | 1.441", "1.35 | 11.77 | – | 2.645"]}, "host_crystal": {"primitive_cell_Å": ["4.9192 0.0000 0.0000", "-2.4596 4.2602 0.0000", "0.0000 0.0000 5.4160"], "supercell_matrix": [[-2, 1, 0], [-2, -3, 0], [2, 1, 2]], "nearest_image_Å": 13, "means_over_directions_in_r²SCAN": {"optical_permittivity": 2.4, "static_permittivity": 4.5, "mean_longitudinal_optical_phonon_meV": 124}, "masses_of_one_band_and_valley_in_HSE06": {"electron": {"density_of_states": 0.49, "harmonic_mean": 0.49}, "hole": {"density_of_states": 4.2, "harmonic_mean": 3.0}}}, "notes_on_the_results": {"notes_with_values_in_HSE06_unless_they_name_another_method": ["Ga_Si–Na_i(-1) is never the lowest charge (a negative U), by at least 2.84 eV: 0 and -2 are equal at 7.14 eV from the valence band's edge.", "In the search for starts this pair at -1 lay above its separated parts at every Fermi level, so there it isn't bound, and would last only while they can't move.", "In HSE06, DD-r²SCAN and HISS the level stops moving along the line before it reaches the conduction band. An excited state, which an extended curve may follow, or other motions could still take it there, so this doesn't show that electrons are captured slowly.", "In HSE06 and r²SCAN the level stops moving along the line before it reaches the valence band. An excited state, which an extended curve may follow, or other motions could still take it there, so this doesn't show that holes are captured slowly.", "In HSE06 and HISS the carrier changes its orbital on the defect between the minima. The curves keep to one orbital, so barriers beyond that change are less sure.", "In HSE06, DD-r²SCAN, HISS and r²SCAN an atom moves by over 0.6 Å, so one straight vibration describes the change only roughly.", "In HISS the range of the hole's barrier includes an extension from a point at which two orbitals seem to mix, which tends to be too high.", "In r²SCAN the carrier moves to other atoms on the way to the valence band, and the curves follow it. Its first orbital might still reach the band.", "A level that involves a strongly relaxed state can depend on the cell. "]}, "run_times": ["HSE06 relaxation and search for lower electronic states in our DFT code, 3 runs (145 atoms): 25 to 42 s each on one H100.", "HSE06 in our DFT code: both charges' relaxations, the points of both curves, and the searches for lower electronic states (145 atoms): 177 s on one H100.", "HSE06 relaxation of the perfect supercell, and band edges in the primitive cell, in our DFT code (144 atoms): 15 s on one H200.", "HSE06 electron–phonon couplings with the band edges in our DFT code (145 atoms): 111 s on one H100.", "DD-r²SCAN in our DFT code: both charges' relaxations, the points of both curves, and the searches for lower electronic states (145 atoms): 258 s on one H100.", "DD-r²SCAN relaxation of the perfect supercell, and band edges in the primitive cell, in our DFT code (144 atoms): 14 s on one H200.", "HISS in our DFT code: both charges' relaxations, the points of both curves, and the searches for lower electronic states (145 atoms): 250 s on one H100.", "HISS relaxation of the perfect supercell, and band edges in the primitive cell, in our DFT code (144 atoms): 24 s on one H200.", "r²SCAN in our DFT code: both charges' relaxations, the points of both curves, and the searches for lower electronic states (145 atoms): 837 s on 32 vCPUs (AMD EPYC 9755).", "r²SCAN relaxation of the perfect supercell, and band edges in the primitive cell, in our DFT code (144 atoms): 10 s on 32 vCPUs (AMD EPYC)."]}